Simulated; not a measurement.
{"formula": "LaBiCl6", "space_group": "C2/m", "property": "relaxed structure and formation energy", "method": {"name": "r²SCAN+rVV10", "program": "dft", "known_error": "On layered crystals in our tests, it missed measured formation enthalpies by 0.08 eV per atom and volumes by 1.9% on average. Its competing phases and elements may have used any of our builds. Put on one zero, their energies agreed within 0.13 meV per atom in nine of ten, but about one magnetic run in fifty ended in another state."}, "notes": ["The values with spin–orbit coupling rest on a further run, with no atom moved. All the others leave it out. In our tests on four compounds of Pb, formation energies lay 0.12 eV per atom below measured enthalpies on average without the coupling, and 0.03 below with it.", "The hull is built from a list of measured and predicted phases of these elements, in the same method. Most of those were relaxed by a learned potential and then loosely by DFT, which in a few left the potential's cell as it was.", "Without spin–orbit coupling, which lowers free atoms of Tl, Pb, Bi and Po, the cohesive energy is too high.", "A label such as Cl1 counts that element's sites, in the structure's order.", "The formation energy is relative to double hcp La, rhombohedral Bi and Cl₂ molecules.", "Our list of phases has no other structure of this formula, so none was compared.", "Without spin–orbit coupling, the gap in r²SCAN+rVV10 of a compound of Pb, Bi or Po can be far wider than the real one, as it is in PbTe and Bi₂Te₃.", "With spin–orbit coupling a gap in r²SCAN+rVV10 is usually too narrow, so it needn't be nearer the real one than the gap without."], "values": {"formation_energy_eV_per_atom": -1.947, "energy_above_hull_meV_per_atom": 104, "cohesive_energy_eV_per_atom": 3.78, "band_gap_eV": 4.14, "gap_is_direct": false, "least_direct_gap_eV": 4.21, "density_g_per_cm3": 3.76, "volume_Å3_per_atom": 30.97, "magnetic_order": "none", "formation_energy_with_spin_orbit_eV_per_atom": -1.89, "band_gap_with_spin_orbit_eV": 3.08, "least_direct_gap_with_spin_orbit_eV": 3.08, "dimensions_of_bonding": 2, "is_polar": false, "nearest_neighbours_Å": {"Bi–Cl": 2.7, "La–Cl": 2.77}, "neighbours": {"La": "6 Cl (2 at 2.77 and 4 at 2.81 Å) [LaCl₆ octahedron, angles 81 to 99°]", "Bi": "6 Cl (2 at 2.70 and 4 at 2.72 Å) [BiCl₆ octahedron, angles 84 to 96°]", "Cl1": "1 Bi at 2.70 Å and 1 La at 2.77 Å", "Cl2": "1 Bi at 2.72 Å and 1 La at 2.81 Å"}, "lowest_mixture_of_other_formulas": [{"formula": "BiCl3", "space_group": "Cmc2_1", "share_of_atoms": 0.5, "formation_energy_eV_per_atom": -1.23, "structure_is_from": "our own calculations"}, {"formula": "LaCl3", "space_group": "P6_3/m", "share_of_atoms": 0.5, "formation_energy_eV_per_atom": -2.871, "structure_is_from": "the Materials Project"}], "energy_above_that_mixture_meV_per_atom": 104}, "structure": {"cell": {"a": 6.873, "b": 10.916, "c": 6.855, "beta": 105.53}, "sites": [["La", "2a", 0, 0, 0], ["Bi", "2d", 0, 0.5, 0.5], ["Cl", "4i", 0.2425, 0, 0.7364], ["Cl", "8j", 0.2368, 0.3328, 0.7487]], "relaxed_in": "r²SCAN+rVV10", "before_relaxation": {"source": "a calculated one from the Alexandria database", "space_group": "C2/m", "cell": {"a": 6.927, "b": 12.471, "c": 6.917, "beta": 105.54}, "sites": [["La", "2a", 0, 0, 0], ["Bi", "2d", 0, 0.5, 0.5], ["Cl", "4i", 0.2492, 0, 0.7444], ["Cl", "8j", 0.2418, 0.3536, 0.7456]]}}, "notes_on_the_results": {"notes": ["DFT reaches this structure both by itself and after a learned potential has taken the relaxation's first steps. No distortion of lower symmetry was looked for, except any that an order of spins or orbitals brings, so the crystal may be unstable against one.", "Through its 6 Cl, La shares edges with 2 Bi, and corners with 2 Bi. Through its 6 Cl, Bi shares edges with 2 La, and corners with 2 La.", "The strongest bonds, judged by their lengths, form layers, and the shortest contact between those is Cl–Cl at 3.63 Å.", "No moments survive from a start with parallel spins.", "The band gap is indirect, from the zone-boundary point k = (0, 0, 0.5) to a point near k = (0.3, 0.81, −0.24). The least direct gap lies at the zone-boundary point k = (0, 0, 0.5). Here k is in the reciprocal axes of the conventional cell."]}, "run_times": {"relaxation_and_ground_state": ["The learned potential PET-MAD, first guess at the structure, which DFT may not use (8 atoms): 17 s on 4 vCPUs (AMD EPYC).", "r²SCAN+rVV10 single point, 3 runs (8 atoms): from 13 s to 14 s (both of those: 36 k-points, spin-polarised) on 4 vCPUs (Intel Xeon), summing to 40 s.", "r²SCAN+rVV10 relaxation, 3 runs (8 atoms): from 8 s (3×3×3 k-mesh, 6 steps) to 22 s (36 k-points, 7 steps) on 4 vCPUs (Intel Xeon), summing to 46 s.", "r²SCAN+rVV10 relaxation (8 atoms, 180 k-points, 2 steps): 10 s on 16 vCPUs (Intel Xeon).", "r²SCAN+rVV10 single point with band energies (8 atoms, 45 k-points, bands at 89 k-points): 11 s on 16 vCPUs (Intel Xeon).", "r²SCAN+rVV10 single point with band energies, 2 runs (8 atoms, 45 k-points): 11 s (bands at 15 k-points) and 15 s (bands at 38 k-points) on 4 vCPUs (Intel Xeon).", "r²SCAN+rVV10+SOC single point with band energies, 2 runs (8 atoms, 3×3×3 k-mesh): 8 s (bands at 13 k-points) and 11 s (with a search for the band edges over many further k-points) on 16 vCPUs (Intel Xeon).", "Together these used 19 vCPU-minutes."]}}